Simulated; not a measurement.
{"formula": "SrNb(PO4)2", "space_group": "C2/m", "property": "a calculation that gave no result", "of": {"calculation": "magnetocrystalline anisotropy", "settings": {"functional": "r2SCAN", "self-consistent": false}}, "method": {"name": "magnetocrystalline anisotropy, for the crystal as relaxed in r²SCAN", "program": "dft"}, "notes": ["The remaining notes are on the crystal's structure and ground state.", "r²SCAN can choose the wrong magnetic order, or give one to a crystal that really has none."], "caution": "The crystal's structure or ground state is in some doubt; see the notes after the results.", "structure": {"cell": {"a": 8.212, "b": 5.306, "c": 7.539, "beta": 93.9}, "sites": [["Sr", "2a", 0, 0, 0], ["Nb", "2c", 0, 0, 0.5], ["P", "4i", 0.3657, 0, 0.7266], ["O", "4i", 0.2338, 0, 0.5688], ["O", "4i", 0.2976, 0, 0.9067], ["O", "8j", 0.0306, 0.2596, 0.2952]], "relaxed_in": "r²SCAN", "starting_structure": "a calculated one from the Alexandria database"}, "ground_state": {"method": "r²SCAN", "program": "dft", "energy_above_hull_meV_per_atom": 33, "magnetic_order": "antiferromagnetic"}, "notes_on_the_results": {"notes": ["The anisotropy is not settled, since second variation couldn't be solved, and self-consistent runs alone aren't made for an order of so low a symmetry. The finest k-mesh has 54 points, with a smearing of 0.05 eV.", "The remaining notes are on the crystal's structure and ground state.", "Without a U, the gap in r²SCAN of a compound with moments on an open d shell can be several times too narrow."]}, "run_times": {"this_calculation": ["r²SCAN single point with force-theorem magnetic anisotropy, stopped by an error (24 atoms, 54 k-points, spin-polarised): 48 s on 16 vCPUs (AMD EPYC).", "r²SCAN single point (24 atoms, 54 k-points, spin-polarised): 20 s on 16 vCPUs (AMD EPYC).", "pymatgen, Ewald sums of magnetic dipoles: 1 s on 4 vCPUs (Intel Xeon).", "Together these used 18 vCPU-minutes."]}}